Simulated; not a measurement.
{"property": "adsorption energy beyond DFT", "adsorbate": "SiMe3(NMe2)", "adsorbate_name": "(dimethylamino)trimethylsilane", "adsorbate_formula": "C5H15NSi", "surface": "TiN(111), with a full layer of O in the places of the next N", "series": ["Adsorption of trimethylsilyl compounds, Me3SiX, on TiN(111), with a full layer of O in the places of the next N, changing the group X", "Adsorption of SiMe3(NMe2) on TiN(111), changing how the surface is ended"], "definition": "The energy of the slab with one adsorbate, less those of the relaxed clean slab and the free adsorbate, so that a negative one means binding. It has no zero-point, thermal or spin–orbit term.", "slab": "The slab was cut from the bulk crystal, with 7 atomic layers, of which 4 are Ti. The lowest 3 are held at the bulk's places. A held layer of O covers its back. Its cell has 48 Ti, 36 N and 24 O, and one adsorbate on one side, which is 1.08 per nm².", "structures": "A value beyond DFT is from single points on r²SCAN+rVV10's lattice and structures, and not at its own minimum. The structure with the adsorbate is the lowest found in which it stays whole, from poses that learned potentials proposed. Its N is bonded to 1 Ti of the surface. Within the slab 3 Ti–N bonds opened.", "methods": {"RPA": "Exact exchange and the RPA's correlation on PBEsol's orbitals, with PAW, cutoffs of 570 eV for the orbitals and 200 eV for the response, and the DFT code's own corrections for that cutoff and for the mesh. It takes the whole slab, without spin, in a cell 28 Å high, with a shifted 2×2 mesh, and the free adsorbate in a box. The slab has Fermi–Dirac smearing of 0.1 eV.", "the functionals": "Plane-wave PAW DFT, with a dipole correction and Gaussian smearing of 0.2 eV, extrapolated to none. r²SCAN+rVV10 relaxed the slabs at a cutoff of 570 eV with a shifted 2×2 mesh, and their energies are single points with a shifted 3×3 mesh. rev-vdW-DF2 and vdW-DF2 each relaxed the lowest structure and its references again, with no search of its own (so a looser form may be lower in it) and with the slab scaled to its own lattice, at 510 eV (570 for vdW-DF2). The free adsorbate is in a box, at Γ with 0.01 eV of smearing, relaxed from a conformer that the learned potential OrbMol chose. The DFT code's cutoffs are the middle of a smooth edge, and its single points have its search for lower electronic states. The slab's runs have no spin."}, "known_errors": {"beyond DFT": "This sort of face and adsorbate is unchecked against measurements. In tests of convergence alone, a finer mesh or a higher response cutoff moved the RPA by 0.01 eV (1%) on average.", "the functionals": "This sort of face wasn't checked against measurements. On others r²SCAN+rVV10 mostly bound small adsorbates too strongly, with mean errors of 23% for atoms, radicals and CO on bare metals, 31% for other molecules there and 41% on bare conducting compounds. Against the RPA on its own structures, on Cu, Ru, Mo and TiN, r²SCAN+rVV10 bound molecules more strongly by 0.42 eV on average (44%, in 38 cases), and atoms and radicals by 0.45 eV (12%, in 17). rev-vdW-DF2 did so by 21% and 13%. In 70 random cases, two searches that were at least as thorough as this one differed by over 0.05 eV in five (by up to 1.2 eV, or about 50%), and in a sixth only one of them found a minimum with the molecule whole. So a lower structure is missed in a few per cent or more. In 25 cases, 1.3 to 2 times the area moved the energy by 0.02 eV on average (1%), and 0.19 at most. On ten metallic faces two more held layers moved CO's and O's energies by 0.06 eV on average (2%), and by 0.13 at most."}, "notes": ["The full, ordered layer is an idealised ending."], "adsorption_energy_eV": {"RPA": -1.13, "r²SCAN+rVV10": -1.3, "rev-vdW-DF2": -1.15, "vdW-DF2": -1.68}, "agreement": "All the methods agree on the sign.", "structure": {"about": "In Å, from the slab's nearest atom, with z along the outward normal.", "cell_ang": [[10.347, 0.0, 0.0], [-5.174, 8.961, 0.0], [0.0, 0.0, 30.0]], "adsorbate": ["Si 0.79 1.22 3.02", "C 2.62 1.09 2.72", "H 2.88 1.10 1.66", "H 3.10 1.96 3.18", "H 3.06 0.19 3.17", "C 0.10 2.84 2.45", "H 0.34 3.59 3.21", "H -0.99 2.84 2.33", "H 0.54 3.16 1.51", "C 0.41 0.94 4.83", "H -0.64 1.14 5.07", "H 1.01 1.65 5.41", "H 0.67 -0.06 5.18", "C 0.61 -1.46 2.39", "N -0.04 -0.15 2.11", "C -1.49 -0.23 2.45", "H 0.61 -1.66 3.47", "H 1.64 -1.46 2.02", "H 0.06 -2.26 1.88", "H -1.98 0.72 2.22", "H -1.61 -0.46 3.51", "H -1.96 -1.02 1.86"], "nearest_atoms_of_the_slab": ["Ti 0.00 0.00 0.00", "O 1.73 2.99 -0.49", "O -0.89 -1.54 -0.37", "O 1.77 0.00 -0.35", "O 4.31 1.49 -0.50", "O -0.87 4.48 -0.50", "O -0.89 1.53 -0.34", "O 1.72 -2.99 -0.48", "O -3.45 -0.01 -0.48", "Ti 0.02 2.96 -1.53", "Ti 2.56 1.50 -1.53", "O -0.87 -4.50 -0.49", "O -3.46 -3.01 -0.49", "Ti -2.58 -1.46 -1.53", "Ti 0.02 -2.97 -1.53", "Ti 2.55 -1.50 -1.52", "O 4.32 -1.50 -0.50", "O -3.46 2.99 -0.50", "Ti 2.59 4.48 -1.36", "Ti -2.58 1.46 -1.52", "N 0.88 1.52 -2.70", "N -1.77 0.00 -2.70", "N 0.88 -1.53 -2.70"]}, "run_times": ["the RPA on PBEsol's orbitals, in the DFT code, 2 runs (108 to 130 atoms): 216 to 233 s each on one H200.", "the RPA on PBEsol's orbitals, for the free adsorbate, in the DFT code (22 atoms): 42 s on one H200."]}